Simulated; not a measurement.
{"formula": "Ag7In", "space_group": "Fm-3m", "property": "Raman spectrum", "method": {"name": "harmonic modes at Γ, from force constants by perturbation theory in r²SCAN", "program": "The DFT code, with our own scripts for the modes and their symmetries", "known_error": "In our tests on 8 metals, half of 23 measured Raman lines were met within 2.1%, but three were 13 to 15% off."}, "notes": ["The k-points can move a metal's low modes far: in our tests a denser mesh raised one by half in one metal, and made a large imaginary one real in another."], "values": {"lines_allowed_by_symmetry": 0, "strongest_line_cm-1": null, "strongest_line_percent_of_area": null, "strongest_line_efficiency_1e-9_per_cm_per_sr": 0, "total_efficiency_1e-9_per_cm_per_sr": 0, "lines": [], "optical_modes_by_where_symmetry_allows_them": {"infrared": "4T1u", "neither Raman nor infrared": "A2u + Eu + 2T2u"}}, "structure": {"cell": {"a": 8.285}, "sites": [["Ag", "4a", 0, 0, 0], ["Ag", "24d", 0, 0.25, 0.25], ["In", "4b", 0.5, 0.5, 0.5]], "relaxed_in": "r²SCAN", "starting_structure": "a calculated one from the Alexandria database"}, "ground_state": {"method": "r²SCAN", "program": "dft", "energy_above_hull_meV_per_atom": 0, "magnetic_order": "none"}, "notes_on_the_results": {"notes": ["There is no first-order Raman line. Weaker scattering by pairs of phonons isn't calculated.", "A separate calculation of its harmonic spectrum, by frozen waves, found no imaginary mode at its own wavevectors."]}, "run_times": {"this_property": ["r²SCAN DFPT Γ-point phonons with their ground state (8 atoms, 9×9×9 k-mesh): 15 min on 16 vCPUs (AMD EPYC)."]}}